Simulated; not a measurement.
{"formula": "Pd5SiBi", "space_group": "P4/mmm", "property": "relaxed structure and formation energy", "method": {"name": "r²SCAN", "program": "dft", "known_error": "On alloys and other crystals with few anions or none in our tests, it missed measured formation enthalpies by 0.05 eV per atom and volumes by 1.5% on average. Its competing phases and elements may have used any of our builds. Put on one zero, their energies agreed within 0.13 meV per atom in nine of ten, but about one magnetic run in fifty ended in another state."}, "notes": ["A learned potential took the relaxation's first steps, and DFT finished it. No distortion of lower symmetry was looked for, except any that an order of spins or orbitals brings, so the crystal may be unstable against one.", "The values with spin–orbit coupling rest on a further run, with no atom moved. All the others leave it out. In our tests on four compounds of Pb, formation energies lay 0.12 eV per atom below measured enthalpies on average without the coupling, and 0.03 below with it.", "The hull is built from a list of measured and predicted phases of these elements, in the same method. Most of those were relaxed by a learned potential and then loosely by DFT, which in a few left the potential's cell as it was.", "In our tests the cohesive energies of 22 transition metals missed by 0.4 eV per atom on average, and a compound carries its elements' errors in proportion.", "Without spin–orbit coupling, which lowers free atoms of Tl, Pb, Bi and Po, the cohesive energy is too high.", "The states at the Fermi level are averaged over about 0.1 eV.", "A label such as Pd1 counts that element's sites, in the structure's order.", "The formation energy is relative to fcc Pd (ferromagnetic in r²SCAN, unlike the real metal; the moments lower that metal by about 10 meV per Pd atom), diamond Si and rhombohedral Bi.", "Our list of phases has no other structure of this formula, so none was compared."], "values": {"formation_energy_eV_per_atom": -0.458, "energy_above_hull_meV_per_atom": 3, "cohesive_energy_eV_per_atom": 4.38, "band_gap_eV": 0.0, "states_at_fermi_level_per_eV_per_atom": 0.38, "unenhanced_sommerfeld_coefficient_mJ_per_K2_per_mol_of_atoms": 0.88, "density_g_per_cm3": 11.14, "volume_Å3_per_atom": 16.39, "magnetic_order": "none", "formation_energy_with_spin_orbit_eV_per_atom": -0.426, "band_gap_with_spin_orbit_eV": 0.0, "states_at_fermi_level_with_spin_orbit_per_eV_per_atom": 0.4, "dimensions_of_bonding": 3, "is_polar": false, "nearest_neighbours_Å": {"Pd–Si": 2.44, "Pd–Bi": 2.83}, "neighbours": {"Pd1": "4 Bi at 2.83 Å and 8 Pd at 2.96 Å [cuboctahedron]", "Pd2": "2 Si at 2.44 Å (110° apart), 7 Pd (1 at 2.80, 4 at 2.83 and 2 at 2.96 Å) and 2 Bi at 2.96 Å", "Si": "8 Pd at 2.44 Å [cube]", "Bi": "12 Pd (4 at 2.83 and 8 at 2.96 Å) [cuboctahedron]"}, "lowest_mixture_of_other_formulas": [{"formula": "Pd3Si", "space_group": "Pnma", "share_of_atoms": 0.571, "formation_energy_eV_per_atom": -0.608, "structure_is_from": "the Materials Project"}, {"formula": "Pd5Bi2", "space_group": "C2/m", "share_of_atoms": 0.333, "formation_energy_eV_per_atom": -0.256, "structure_is_from": "the Materials Project"}, {"formula": "PdBi", "space_group": "P6_3/mmc", "share_of_atoms": 0.095, "formation_energy_eV_per_atom": -0.298, "structure_is_from": "the Materials Project"}], "energy_above_that_mixture_meV_per_atom": 3}, "structure": {"cell": {"a": 4.004, "c": 7.156}, "sites": [["Pd", "1a", 0, 0, 0], ["Pd", "4i", 0, 0.5, 0.3041], ["Si", "1b", 0, 0, 0.5], ["Bi", "1c", 0.5, 0.5, 0]], "relaxed_in": "r²SCAN", "before_relaxation": {"source": "a calculated one, made by putting other elements into a structure from the Materials Project or the Crystallography Open Database and relaxing it with the learned potential PET-OMat", "space_group": "P4/mmm", "cell": {"a": 4.038, "c": 7.228}, "sites": [["Pd", "1a", 0, 0, 0], ["Pd", "4i", 0, 0.5, 0.305], ["Si", "1b", 0, 0, 0.5], ["Bi", "1c", 0.5, 0.5, 0]]}}, "notes_on_the_results": {"notes": ["The relaxed crystal is itself among the listed phases, one from Alexandria.", "No lower state came from starting with parallel spins."]}, "run_times": {"relaxation_and_ground_state": ["r²SCAN single point, 5 runs (7 atoms): from 6 s (294 k-points, light settings) to 11 s (294 k-points, spin-polarised, light settings) on 4 vCPUs (AMD EPYC), summing to 44 s.", "r²SCAN relaxation (7 atoms, 384 k-points, 6 steps): 16 s on 4 vCPUs (AMD EPYC).", "r²SCAN single point with band energies (7 atoms, 384 k-points, bands at 175 k-points): 14 s on 4 vCPUs (AMD EPYC).", "r²SCAN single point with density of states (7 atoms, 196 k-points, 1,568-point k-mesh for the density of states): 13 s on 4 vCPUs (AMD EPYC).", "r²SCAN+SOC single point with density of states (7 atoms, 196 k-points, 1,568-point k-mesh for the density of states): 19 s on 16 vCPUs (AMD EPYC).", "Together these used 11 vCPU-minutes."]}}